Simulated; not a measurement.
{"formula": "SrMg2Ga4Al", "space_group": "R-3m", "property": "Bader charges", "method": {"name": "r²SCAN, with Bader's analysis of the density", "program": "our DFT code", "known_error": "In our tests on over 100 crystals, our DFT code's and VASP's mean charges of an element differed by 0.01 e in the median, and by about 0.3 e at most, in perchlorates, where our DFT code's match a calculation with all the electrons."}, "notes": ["Sites are numbered by element in the order of the structure's list, and are given only where an element's atoms differ by 0.05 e or more.", "A Bader charge is not an oxidation state: in a salt it's usually smaller, and in an alloy it also counts how the atoms share the space.", "Our own script averages the atoms' charges, and gives any maximum of the density on a bond between two like atoms of a non-metal or metalloid to those atoms.", "Electrons between the atoms, as in an electride, count as an atom's unless the density has a maximum there."], "values": {"mean_charges_e": {"Sr": 1.35, "Mg": 1.45, "Ga": -1.2, "Al": 0.55}, "charges_of_unlike_sites_e": {"Ga1": -0.98, "Ga2": -1.42}, "mean_basin_volumes_Å3": {"Sr": 21.2, "Mg": 7.9, "Ga": 29.8, "Al": 15.2}}, "structure": {"cell": {"a": 4.663, "c": 27.317}, "sites": [["Sr", "3a", 0, 0, 0], ["Mg", "6c", 0, 0, 0.2339], ["Ga", "6c", 0, 0, 0.1281], ["Ga", "6c", 0, 0, 0.4043], ["Al", "3b", 0, 0, 0.5]], "relaxed_in": "r²SCAN", "starting_structure": "a calculated one from the Alexandria database"}, "ground_state": {"method": "r²SCAN", "program": "our DFT code", "energy_above_hull_meV_per_atom": 145, "magnetic_order": "none"}, "run_times": {"this_property": ["Our DFT code, r²SCAN single point with Bader charges (8 atoms, 578 k-points): 41 s on 4 vCPUs (Intel Xeon)."]}}